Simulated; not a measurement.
{"formula": "MoSe2", "space_group": "R3m", "property": "point defect", "of": {"defect": "W on Mo's site"}, "method": {"name": "r²SCAN+rVV10 supercell at one k-point, searched from several starting structures in PBEsol, corrected for its size, and set against HSE06's band edges", "program": "VASP 6.6.1, with our DFT code for the band edges and the permittivity, and pydefect 0.10.1 for the correction", "known_error": "This sort of defect wasn't checked systematically, but donors' levels deeper than 0.1 eV were 0.4 eV from measured ones on average, and anion vacancies' 0.6 eV; formation energies were 0.5 eV off for Schottky and Frenkel pairs, nearly all in halides, and a like calculation of neutral oxygen vacancies was 0.8 eV off."}, "notes": ["Charges from +2 to 0 were calculated, in a supercell of 48 atoms whose images lie 10.1 Å apart. There, at one mean-value k-point, away from Γ, VASP relaxed eight defect structures with PBEsol, and then, with r²SCAN+rVV10, the best at each charge that the defect held. A relaxation stops, often at its first step in the second functional, once it is predicted to gain under 4 meV more in the first or 8 meV in the second, and that gain is counted. One that runs out of steps may have up to 50 meV left. The size correction (after Kumagai and Oba) uses a static permittivity of 6.9 to 16.4 by axis.", "Only the nearest neighbours are listed, so longer bonds may be left out."], "caution": "Some of these results are doubtful; see the notes after them.", "values": {"host_band_gap_eV": 1.41, "stable_charges": [0], "further_charges_may_be_stable": true, "transition_levels": [], "formation_energy_with_fermi_level_at_valence_band_top_eV": {"0": 0.02}, "formation_energy_with_fermi_level_in_mid_gap_eV": 0.02, "growth_for_these_energies": {"favours_the_defect": "most", "chemical_potentials_from_elements_at_0_K_eV": {"W": -1.85, "Mo": -2.26}, "in_equilibrium_with": ["solid W₂MoSe₆ from our own calculations"]}}, "structure": {"cell": {"a": 3.308, "c": 19.602}, "sites": [["Mo", "3a", 0, 0, 0], ["Se", "3a", 0, 0, 0.2489], ["Se", "3a", 0, 0, 0.4178]], "relaxed_in": "r²SCAN+rVV10", "starting_structure": "a calculated one from the Open Quantum Materials Database"}, "ground_state": {"method": "r²SCAN+rVV10", "program": "our DFT code", "energy_above_hull_meV_per_atom": 0, "magnetic_order": "none"}, "notes_on_the_results": {"notes": ["Aligned by the mean electrostatic potential, HSE06's valence-band top lies 0.22 eV below r²SCAN+rVV10's, and its conduction-band bottom 0.20 eV above r²SCAN+rVV10's, whose gap is 0.99 eV with the supercell's settings. Unless it is said below, a deep level stays put while those edges move, so its depth changes by that edge's shift.", "The defect is neutral at every Fermi level, with no level in the gap.", "At a charge of 0, it has 6 Se at 2.53 Å, where Mo had 6 Se at 2.53 Å.", "Where W has a partly filled d or f shell, its levels are less sure, since r²SCAN misplaces such a shell. No run was made at a negative charge, since the search stops where PBEsol shows no level of the defect's own for more electrons, so such a state isn't ruled out.", "The remaining notes are on the crystal's structure and ground state.", "At its size, the gap in r²SCAN+rVV10 is typically 20 to 40% too narrow, by our tests, and can be under half the real one."]}, "run_times": {"this_property": ["Our DFT code, r²SCAN single point, 2 runs (3 atoms): 2 s (196 k-points) and 3 s (722 k-points) on 4 vCPUs (AMD EPYC).", "Our DFT code, r²SCAN single point with band energies, 4 runs (3 atoms): from 3 s (196 k-points, bands at 19 k-points) to 4 s (432 k-points, bands at 4 k-points) on 4 vCPUs (AMD EPYC), summing to 14 s.", "Our DFT code, HSE06 single point with band energies (3 atoms, 256 k-points, bands at 4 k-points): 20 s on 16 vCPUs (AMD EPYC).", "Our DFT code, r²SCAN DFPT Γ-point phonons, permittivity and Born charges with their ground state (3 atoms, 256 k-points, 256-point k-mesh for the density and further k-points of its own for the field's response): 13 s on 4 vCPUs (AMD EPYC).", "pydefect, finite-size charge corrections, 3 runs: 2 to 3 s each on 4 vCPUs (AMD EPYC), summing to 7 s.", "Its runs, timed or not, include those on the perfect crystal, and any on an element, but not those behind its hull of competing phases."]}}